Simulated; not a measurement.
{"formula": "Dy3NiGaS7", "space_group": "P6_3", "property": "electronic permittivity and Born charges", "method": {"name": "HSE06 perturbation theory, with the ions held, on the structure from r²SCAN, in its magnetic order", "program": "our DFT code", "known_error": "In our tests of HSE06 on 15 magnetic insulators, beside four in which it gave no value or didn't finish, the electronic permittivity was typically 6% from the measured one, and no crystal's mean error was much over 10%, except in two compounds of Eu, whose values were 20 and 51% too high, but no tested crystal had 4f in the core."}, "notes": ["The indices and the reflectance, at normal incidence, hold well below the gap and above the vibrations, and the polarisability is by Clausius and Mossotti's relation. A single permittivity is a mean over directions, and the single index and the reflectance follow from the mean electronic permittivity. The principal indices are listed lowest first, and the birefringence is their spread.", "Tensors have x along a and y in the plane of a and b, and a Born tensor is that of the atom at its site's listed position, with a row for each direction of the field. An element's sites are numbered in the structure's order.", "The structure's stability wasn't tested in HSE06.", "The remaining notes are on the crystal's structure and ground state.", "Dy is calculated as trivalent, with its 4f electrons held in the core, so their moment and levels are left out. Its PAW file is pslibrary's, regenerated with an added f projector that was set by agreement with VASP.", "r²SCAN can choose the wrong magnetic order, or give one to a crystal that really has none."], "caution": "Some of these results are doubtful; see the notes after them.", "structure": {"cell": {"a": 9.555, "c": 6.143}, "sites": [["Dy", "6c", 0.1564, 0.3763, 0], ["Ni", "2a", 0, 0, 0.3331], ["Ga", "2b", "1/3", "2/3", 0.4264], ["S", "2b", "1/3", "2/3", 0.7913], ["S", "6c", 0.0875, 0.5666, 0.2691], ["S", "6c", 0.1014, 0.2322, 0.5937]], "relaxed_in": "r²SCAN", "starting_structure": "a calculated one from the Materials Project"}, "values": {"electronic_permittivity": 6.59, "refractive_index": 2.57, "principal_refractive_indices": [2.548, 2.548, 2.605], "birefringence": 0.057, "reflectance_below_the_gap": 0.193, "electronic_polarisability_Å3_per_formula_unit": 37.7, "electronic_permittivity_tensor": [[6.49, 0, 0], [0, 6.49, 0], [0, 0, 6.79]], "born_charges_e": [{"site": "Dy", "mean": 4.03, "tensor": [[3.47, -0.15, 0.19], [-0.05, 4.9, 0.54], [0.14, -0.05, 3.73]]}, {"site": "Ni", "mean": 1.57, "tensor": [[1.17, -0.02, 0], [0.02, 1.17, 0], [0, 0, 2.38]]}, {"site": "Ga", "mean": 2.64, "tensor": [[2.44, 0.04, 0], [-0.04, 2.44, 0], [0, 0, 3.04]]}, {"site": "S1", "mean": -2.38, "tensor": [[-2.22, -0.02, 0], [0.02, -2.22, 0], [0, 0, -2.72]]}, {"site": "S2", "mean": -2.32, "tensor": [[-2.52, 0.2, 0.22], [0.22, -2.37, -0.08], [0.38, -0.08, -2.05]]}, {"site": "S3", "mean": -2.32, "tensor": [[-2.43, -0.02, 0.13], [-0.13, -1.97, -0.52], [0.06, -0.28, -2.58]]}]}, "ground_state": {"method": "r²SCAN", "program": "our DFT code", "energy_above_hull_meV_per_atom": 1, "magnetic_order_without_4f_moments": "antiferromagnetic"}, "notes_on_the_results": {"notes": ["The field's k-mesh was a little too coarse. So HSE06's response is corrected by half of the change that PBEsol+U shows from that mesh to a converged one, since HSE06's electronic permittivity changed by about that share in our tests. Uncorrected, the mean electronic permittivity is 6.47.", "The remaining notes are on the crystal's structure and ground state.", "Without a U, the gap in r²SCAN of a compound with moments on an open d shell can be several times too narrow."]}, "run_times": {"this_property": ["Our DFT code, HSE06 single point (24 atoms, 12 k-points, spin-polarised): 4.1 min on 16 vCPUs (Intel Xeon).", "Our DFT code, HSE06 DFPT permittivity and Born charges with their ground state (24 atoms, 12 k-points, spin-polarised): 25 min on 32 vCPUs (Intel Xeon).", "Our DFT code, PBEsol+U single point (24 atoms, 36 k-points, spin-polarised): 98 s on 4 vCPUs (AMD EPYC).", "Our DFT code, PBEsol+U single point (24 atoms, 96 k-points, spin-polarised): 47 s on 16 vCPUs (Intel Xeon).", "Our DFT code, PBEsol+U single point with band energies, 3 runs (24 atoms, 96 k-points, spin-polarised): from 67 s (bands at 9 k-points) to 2.0 min (bands at 59 k-points) on 16 vCPUs (Intel Xeon), summing to 4.9 min.", "Our DFT code, PBEsol+U DFPT permittivity and Born charges with their ground state (24 atoms, 12 k-points, spin-polarised): 3.1 min on 16 vCPUs (Intel Xeon).", "Our DFT code, PBEsol+U DFPT permittivity and Born charges with their ground state (24 atoms, 45 k-points, 288-point k-mesh for the field's response in a reduced basis, spin-polarised): 4.0 min on 32 vCPUs (AMD EPYC).", "Together these used 19 vCPU-hours."]}}